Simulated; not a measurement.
{"formula": "Y3Rh7As4", "space_group": "C2/m", "property": "orbital make-up of the electronic states", "method": {"name": "r²SCAN, with Löwdin's projections of the states", "program": "our DFT code", "known_error": "In our tests on 61 crystals, our DFT code and VASP agreed within 0.05 eV on a centre and 1 point on a share nine times in ten, but another choice of orbitals often changes a share by 10 to 60% of itself, and typically moves a centre by 0.1 eV, or by 0.3 for an early metal's d and 0.7 for a metal's p."}, "notes": ["Our DFT code projects the states on free atoms' orbitals, made orthogonal by Löwdin's method, and our own script averages over energy, so counts and shares are approximate.", "A shell's centre is the mean energy of the middle 80% of its filled states, over all its element's atoms, and its marks are the means around their 10% and 90% points. Its count includes its share of the bonds, so a formally empty shell has one too.", "Energies are from the Fermi level, and states are counted down to −12 eV, or −17 for Y 4d, As 4s and As 4p. A shell may have gaps between its marks, so its centre is a mean and needn't be a level. Weight in a distant band can pull a mark far out, and the centre too.", "Densities of states are of both spins, and are converged to about 5%, except beside narrow peaks and in dips. Those at the Fermi level are averaged over about 0.1 eV, so beside a steep edge they take in its tail.", "The rest of the states lies in shells that aren't named, such as most elements' outer s, or in no orbital, as between the atoms. Most metals' empty p shells aren't projected on, so their neighbours' counts and shares take in part of that weight.", "The d shell of Y is wide enough to take in part of the neighbours' states, so its weight in the filled states and at the Fermi level can be too high."], "structure": {"cell": {"a": 15.236, "b": 4.025, "c": 9.336, "beta": 124.69}, "sites": [["Y", "2a", 0, 0, 0], ["Y", "4i", 0.3319, 0, 0.3372], ["Rh", "2c", 0, 0, 0.5], ["Rh", "4i", 0.1668, 0, 0.4245], ["Rh", "4i", 0.3021, 0, 0.9586], ["Rh", "4i", 0.4914, 0, 0.7208], ["As", "4i", 0.1092, 0, 0.8295], ["As", "4i", 0.3333, 0, 0.7287]], "relaxed_in": "r²SCAN", "starting_structure": "a calculated one from the Alexandria database"}, "values": {"filled_shells": {"Y 4d": {"electrons_per_atom": 2.1, "centre_eV": -3.04, "lower_mark_eV": null, "upper_mark_eV": -0.6}, "Rh 4d": {"electrons_per_atom": 8.3, "centre_eV": -2.73, "lower_mark_eV": -5.1, "upper_mark_eV": -1.1}, "As 4s": {"electrons_per_atom": 1.5, "centre_eV": -12.41, "lower_mark_eV": -12.8, "upper_mark_eV": -8.5}, "As 4p": {"electrons_per_atom": 3.5, "centre_eV": -4.76, "lower_mark_eV": -6.3, "upper_mark_eV": -1.4}}, "states_at_the_fermi_level_per_eV_per_atom": 0.59, "mean_states_per_eV_per_atom_in_ranges_from_the_fermi_level": {"−1.5 to 0 eV": 0.7, "−0.3 to 0 eV": 0.52, "0 to 0.3 eV": 0.59, "0 to 1.5 eV": 0.49}, "shares_at_the_fermi_level_percent": {"Rh 4d": 60, "As 4p": 17, "Y 4d": 15, "As 4s": 1, "the rest": 6}, "states_at_the_fermi_level_per_eV_per_atom_of_its_element": {"Y 4d": 0.41, "Rh 4d": 0.71, "As 4s": 0.019, "As 4p": 0.36}}, "ground_state": {"method": "r²SCAN", "program": "our DFT code", "energy_above_hull_meV_per_atom": 0, "magnetic_order": "none"}, "notes_on_the_results": {"notes": ["Part of Y 4d lies far down, among the s bands, which pull its lower mark down to −8.2 eV, so that isn't given as a value.", "Within 1.5 eV of the Fermi level the density of states, per eV and atom and averaged over about 0.1 eV, is highest (1.43) at the lower end of that range. Within 1.5 eV of the Fermi level it is lowest (0.31) at +1.40 eV."]}, "run_times": {"this_property": ["Our DFT code, r²SCAN single point with density of states (14 atoms, 10×10×10 k-mesh, 18×18×18 k-mesh for the density of states): 4.0 min on 16 vCPUs (AMD EPYC)."]}}